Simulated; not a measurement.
{"step": "Si2H6* + Cl* → SiH3SiH2* + HCl*", "face": "Mo₅Si₃(110)", "about": "Part of a network of reactions for the thermal atomic layer deposition of Mo5Si3 on itself. The slab was cut from the crystal at rev-vdW-DF2's lattice (a = 9.661, c = 4.905 Å), and is 6.8 Å thick, with its lowest 39% of atoms held and Si outermost. In rev-vdW-DF2 it had the lowest surface energy of 18 endings of 3 low-index faces that aren't polar, each in its smallest cell, at chemical potentials midway between those of the film's equilibria with its two neighbouring solids. In rev-vdW-DF2's tests of this slab with Cl, CO and an adatom, a finer k-mesh than the energies' moved an energy of adsorption by up to 0.01 eV (0.7%), a wider cell (where the site was the same) by 0.010 eV (0.5%), and more held layers by 0.11 eV (5.8%), where the percentages are of those energies' mean size.", "method": "Plane-wave PAW DFT in our DFT code. rev-vdW-DF2 made the structures and vibrations, from starts that learned potentials proposed, and r²SCAN+rVV10, optB88-vdW and RPBE are single points on those structures. optB88-vdW is close kin to rev-vdW-DF2, so their agreement shows little, and RPBE has no dispersion, so it binds large fragments too weakly. A star marks what is adsorbed. Each fragment is alone in its cell on a clean face, where a film that grows is crowded and rough. Energies are electronic, with no zero-point energy unless they say so. The slab is Mo30Si24, with its lowest 21 atoms held, in a cell of 1.01 nm² by 25 Å, with a dipole correction. Its k-mesh is 2×2 shifted for structures and 3×3 for energies, which are extrapolated from a Gaussian smearing of 0.2 eV. Each energy had a search for lower electronic states. rev-vdW-DF2's also tested for a magnet, and the other methods have spin only where it found one. Wavenumbers are with the slab held still, so by the reduced mass the stretch of a bond to one of its atoms is too low, by up to about half where that atom is much the lighter. Reactants and products are each at their lowest found, and apart, from runs that aren't among those timed here. For a metal complex that any cycle doses, a whole silane, H2, O2, O3 and N2O, that is only among the forms in which it lands from the gas. Atoms count as bonded within 1.22 times the sum of their covalent radii plus 0.1 Å, and hollows of different stacking aren't told apart.", "search": "The learned potential PET-MAD began 36 scans and 80 guesses with the bonds half made, and refined the lowest, which it also tried at 24 other places. Another learned potential climbed from 32 copies of the lowest tops. DFT tried 2 of the lowest paths, and a lower one may exist. Moves between sites and conformers are taken to be faster than the step. One calculator jumped between all these structures, which is the likely cause of any warning on its trajectory's energy.", "known_errors": ["Against 15 barriers of small molecules on Ru, Rh, Ir and NiAl, derived from measurements (three are those of functionals that match molecular beams, one of them RPBE), the mean absolute error was 0.41 eV (46% of the mean size) in rev-vdW-DF2, 0.50 (55%) in r²SCAN+rVV10, 0.35 (39%) in optB88-vdW and 0.16 (18%) in RPBE. On average rev-vdW-DF2 put the 7 from the gas 0.56 eV (77%) too low, the 5 splittings on the surface 0.29 eV (31%) too low and the 3 recombinations 0.28 eV (22%) too high. In rev-vdW-DF2, 29 differences between them of over 0.2 eV (0.87 on average) were 58% off, and 86% had the right sign. So rev-vdW-DF2 missed our pass mark (0.2 eV and 25%, with differences under 50% off and 85% right in sign). RPBE met it. Trends between faces are barely tested. No measured case had a halogen, a precursor or a large ligand, or was on Mo or a silicide.", "A random 162 steps were searched again on PET-MAD alone, about three times as hard and from another seed. In rev-vdW-DF2 its top was over 0.1 eV lower (about 14% of a typical barrier) in 24, and that much higher in 11. Only 10 of the lower ones were converged saddles that lead to the products, and those were at most 0.5 eV lower.", "As a test of the program alone, VASP made r²SCAN+rVV10 single points on the same structures for 1099 steps of smaller fragments without spin. Its barriers differed from our DFT code's by a mean 0.004 eV (0.6% of their mean size), and by at most 0.03."], "outcome": "On the lowest proposed path DFT couldn't converge this step's saddle, so the barrier is only an estimate, which may be too high or too low. The top is no stationary point: DFT relaxed it with its reacting coordinates held where PET-MAD's path was highest, and with springs on any other bond within the adsorbate that was about to part. ", "in_rev-vdW-DF2": {"apart": {"Cl*": "Cl to 2 Mo", "HCl*": "no bond to the slab", "SiH3SiH2*": "Si to 1 Mo and 1 Si; Si to 2 Mo; H to 1 Mo"}, "at_the_top": {"bonds_to_the_slab_Å": {"Si5–Mo(s)": [2.54, 2.69], "H8–Mo(s)": [1.82], "Cl9–Si(s)": [2.68]}, "own_bonds_Å": {"Si1–H2": 1.5, "Si1–H3": 1.49, "Si1–H4": 1.5, "Si1–Si5": 2.36, "Si5–H7": 1.5, "Si5–H8": 1.64, "H6–Cl9": 1.55}, "bader_charge_e": -0.5, "bader_charges_e": {"Si1": 1.96, "H2": -0.65, "H3": -0.64, "H4": -0.65, "Si5": 0.97, "H6": 0.12, "H7": -0.63, "H8": -0.55, "Cl9": -0.44}, "work_function_eV": {"clean": 4.92, "with_it": 5.11}, "d_band_centre_of_the_bonded_atoms_when_clean_eV": -0.32, "largest_move_of_a_slab_atom_Å": 0.21, "wavenumbers_cm-1": "856i 45 52 69 82 98 113 183 247 271 371 426 480 492 554 660 716 817 840 903 908 1341 1527 2087 2126 2134 2158", "structure_Å": "Si1 0.00 0.00 2.84; H2 -0.17 -1.47 2.64; H3 -0.29 0.34 4.26; H4 1.42 0.35 2.53; Si5 -1.44 1.16 1.38; H6 -0.55 2.91 1.44; H7 -2.53 1.82 2.18; H8 -2.28 -0.19 0.96; Cl9 -0.23 3.89 2.60; Mo(s) -0.54 2.07 -0.81; Mo(s) -2.42 -0.01 -0.84; Si(s) -0.03 4.44 -0.02"}}, "notes": ["Si2H6* has no energy, as it relaxed to SiH3SiH2* + H*."], "run_times": ["a search for a fragment's poses with the learned potential PET-MAD (62 atoms): 416 s on 16 vCPUs (Intel Xeon).", "a search for a step's saddles with the learned potential PET-MAD (63 atoms): 3,927 s on 16 vCPUs (Intel Xeon).", "rev-vdW-DF2 search for a saddle and its ends in our DFT code, with the learned potential PET-MAD choosing the steps (63 atoms): 2,130 s on 16 vCPUs (Intel Xeon).", "rev-vdW-DF2 relaxation of a slab in our DFT code (54 atoms): 20 s on 16 vCPUs (AMD EPYC).", "rev-vdW-DF2 single point on a slab in our DFT code, with a search for lower electronic states, 3 runs (54 to 63 atoms): 17 to 239 s each on 16 vCPUs (AMD EPYC, Intel Xeon).", "r²SCAN+rVV10 single point on a slab in our DFT code, with a search for lower electronic states, 2 runs (54 to 63 atoms): 51 to 73 s each on 16 vCPUs (AMD EPYC).", "optB88-vdW single point on a slab in our DFT code, with a search for lower electronic states, 2 runs (54 to 63 atoms): 34 to 41 s each on 16 vCPUs (Intel Xeon).", "RPBE single point on a slab in our DFT code, with a search for lower electronic states, 2 runs (54 to 63 atoms): 41 to 96 s each on 16 vCPUs (Intel Xeon).", "searches for saddles and their ends with a learned potential, and not DFT (63 atoms): 28 s on one shared H100.", "rev-vdW-DF2 force constants of an adsorbate by finite differences in our DFT code, 2 runs (63 atoms): 222 to 254 s each on 16 vCPUs (AMD EPYC)."]}